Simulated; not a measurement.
{"formula": "AcRuTlH6", "space_group": "P3m1", "property": "Bader charges", "method": {"name": "r²SCAN, with Bader's analysis of the density", "program": "our DFT code", "known_error": "In our tests on over 100 crystals, our DFT code's and VASP's mean charges of an element differed by 0.01 e in the median, and by about 0.3 e at most, in perchlorates, where our DFT code's match a calculation with all the electrons."}, "notes": ["A Bader charge is not an oxidation state: in a salt it's usually smaller, and in an alloy it also counts how the atoms share the space.", "Our own script averages the atoms' charges, and gives any maximum of the density on a bond between two like atoms of a non-metal or metalloid to those atoms.", "The values leave out spin–orbit coupling.", "The remaining notes are on the crystal's structure and ground state.", "The gap in r²SCAN is typically 20 to 30% too narrow, by our tests."], "structure": {"cell": {"a": 5.054, "c": 4.745}, "sites": [["Ac", "1a", 0, 0, 0], ["Ru", "1b", "1/3", "2/3", 0.3208], ["Tl", "1c", "2/3", "1/3", 0.5859], ["H", "3d", 0.1643, 0.8357, 0.5084], ["H", "3d", 0.488, 0.512, 0.1082]], "relaxed_in": "r²SCAN", "starting_structure": "a calculated one from the Alexandria database"}, "values": {"mean_charges_e": {"Ac": 2.03, "Ru": 0.2, "Tl": 0.39, "H": -0.44}, "mean_basin_volumes_Å3": {"Ac": 23.4, "Ru": 16.6, "Tl": 24.0, "H": 6.8}}, "ground_state": {"method": "r²SCAN", "program": "our DFT code", "energy_above_hull_meV_per_atom": 0, "magnetic_order": "none"}, "run_times": {"this_property": ["Our DFT code, r²SCAN single point with Bader charges (9 atoms, 486 k-points): 24 s on 4 vCPUs (Intel Xeon)."]}}